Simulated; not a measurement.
{"formula": "Ta4Nb5W", "space_group": "P4/mmm", "property": "electric field gradients and quadrupole couplings", "method": {"name": "r²SCAN", "program": "dft", "known_error": "In our tests on 74 crystals, 83 quadrupole couplings of various elements lay typically 10% from the measured ones, and within 25% four times in five, though small ones can be far off."}, "notes": ["Spin–orbit coupling is left out, which can move the gradients at and beside Ta and W. In our tests it moved some heavy elements' by next to nothing, and Bi's in Bi₂Se₃ by over half."], "caution": "Some of these results are doubtful; see the notes after them.", "structure": {"cell": {"a": 3.284, "c": 16.495}, "sites": [["Ta", "2g", 0, 0, 0.101], ["Ta", "2g", 0, 0, 0.3019], ["Nb", "1c", 0.5, 0.5, 0], ["Nb", "2h", 0.5, 0.5, 0.2017], ["Nb", "2h", 0.5, 0.5, 0.4045], ["W", "1b", 0, 0, 0.5]], "relaxed_in": "r²SCAN", "starting_structure": "a calculated one from the Alexandria database"}, "values": {"sites": null}, "ground_state": {"method": "r²SCAN", "program": "dft", "energy_above_hull_meV_per_atom": 27, "magnetic_order": "none"}, "notes_on_the_results": {"notes": ["The gradients are for atoms at rest. Vzz is the tensor's principal value of largest size, in 10²¹ V/m², and η its asymmetry. C_Q is the size of eQVzz/h, for ⁹³Nb, which has spin 9/2 and Q = −320 mb (Stone, IAEA, INDC(NDS)-0833, 2021). A site's number counts its element's sites in the structure's order. None is given as a value, since a gradient at Nb didn't settle.", "At Nb1, Vzz = +0.062 along c and η = 0, so ⁹³Nb has C_Q = 0.482 MHz and its highest NQR line at 0.080 MHz. A coarser mesh of k-points changes it by 29%.", "At Nb2, Vzz = +0.72 along c and η = 0, so ⁹³Nb has C_Q = 5.58 MHz and its highest NQR line at 0.931 MHz. A coarser mesh of k-points changes it by 8%.", "The gradient at Nb3 didn't settle, since its Vzz of about −0.37 changes by 0.11 on a coarser mesh of k-points.", "By Löwdin's projections, Nb1's d orbitals hold 4.41 electrons, and dxy + dx²−y² − (dxz + dyz)/2 − dz² is 0.00, with z along the axis of Vzz; Nb2's d orbitals hold 4.42 electrons, and dxy + dx²−y² − (dxz + dyz)/2 − dz² is +0.01, with z along the axis of Vzz. These counts move charge from anions to cations, so they compare only between sites with like neighbours, and to about 0.03 electron. A positive imbalance makes Vzz more positive, but uneven p orbitals, which aren't counted, often outweigh it.", "Vzz at other sites: Ta1 +0.88, Ta2 +0.87, W −4.41.", "At another element's site that isn't called unsure, a coarser mesh of k-points may change the gradient by up to a quarter, or by 0.04 × 10²¹ V/m² where it is small."]}, "run_times": {"this_property": ["r²SCAN single point with electric field gradients (10 atoms, 2,352 k-points): 16 s on 16 vCPUs (AMD EPYC).", "r²SCAN single point with electric field gradients (10 atoms, 1,024 k-points): 27 s on 4 vCPUs (AMD EPYC).", "r²SCAN single point (10 atoms, 484 k-points): 20 s on 4 vCPUs (AMD EPYC).", "Together these used 7.4 vCPU-minutes."]}}